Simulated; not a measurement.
{"formula": "Eu3BiO7", "space_group": "P-1", "property": "magnetic ground state among collinear orders", "method": {"name": "r²SCAN", "program": "dft", "known_error": "On compounds whose moments are Eu's in our tests, it told rightly whether a magnet has a net moment or is an antiferromagnet in 40 of 65, gave a net moment to 25 of the 51 antiferromagnets, and gave moments to all 6 that have no magnetic order. Its competing phases and elements may have used any of our builds. Put on one zero, their energies agreed within 0.13 meV per atom in nine of ten, but about one magnetic run in fifty ended in another state."}, "notes": ["The moments are spins alone, and a site's is that within a sphere whose radius is about 0.4 of its atom's shortest bond.", "A label such as Eu1 counts that element's sites, in the structure's order.", "The values with spin–orbit coupling rest on a further run, with no atom moved and the spins started along c. All the others leave it out.", "r²SCAN puts Eu's filled 4f levels too high, which narrows the gap of a compound of divalent Eu or closes it, and its volume can be 5% too small. It also binds trivalent Eu too weakly, by about 0.6 eV for each Eu atom beyond its usual error, in our test against measurement.", "Beside the open 4f shell of trivalent Ce, Eu or Yb, the gap in r²SCAN usually opens at the 4f levels, and was 4 to 8 times too narrow in our tests on five oxides."], "caution": "Some of these results are doubtful; see the notes after them.", "structure": {"cell": {"a": 6.562, "b": 6.619, "c": 7.792, "alpha": 89.89, "beta": 72.74, "gamma": 81.5}, "sites": [["Eu", "2i", 0.0052, 0.5347, 0.2472], ["Eu", "2i", 0.4673, 0.2667, 0.3818], ["Eu", "2i", 0.4863, 0.254, 0.8795], ["Bi", "1a", 0, 0, 0], ["Bi", "1b", 0, 0, 0.5], ["O", "2i", 0.0729, 0.2911, 0.0126], ["O", "2i", 0.0742, 0.2945, 0.4527], ["O", "2i", 0.0871, 0.8886, 0.227], ["O", "2i", 0.3325, 0.9226, 0.4511], ["O", "2i", 0.346, 0.9291, 0.8841], ["O", "2i", 0.3513, 0.4431, 0.6655], ["O", "2i", 0.3632, 0.4569, 0.1567]], "relaxed_in": "r²SCAN", "starting_structure": "a guess, made by putting other elements into another crystal's structure, and relaxing or resizing it with learned potentials"}, "values": {"magnetic_order": "ferromagnetic", "kind_of_order_is_decided_in_this_method": true, "net_moment_μB_per_formula_unit": 18.0, "magnetisation_T": 1.31, "site_moments_μB": {"Eu1": 5.91, "Eu2": 5.98, "Eu3": 6.0, "O1": -0.04, "O2": -0.04, "O4": -0.04, "O5": -0.07, "O6": -0.14, "O7": -0.18}, "with_spin_orbit": {"sizes_of_spin_moments_μB": {"Eu": 5.93, "O": {"from": 0.02, "to": 0.18}}, "net_spin_moment_μB_per_formula_unit": 17.93}, "without_it_on_the_same_k_points": {"sizes_of_spin_moments_μB": {"Eu": 5.96, "O": {"from": 0.02, "to": 0.18}}, "net_spin_moment_μB_per_formula_unit": 18.0}, "list_of_orders": [{"order": "parallel spins", "energy_meV_per_magnetic_atom": 0}, {"order": "spins opposed in none of the Eu1–Eu2 pairs at 3.63 Å, none of the Eu1–Eu3 pairs at 3.73 Å, none at 3.81 Å and all of the Eu3–Eu3 pairs at 3.86 Å", "energy_meV_per_magnetic_atom": 1.5}, {"order": "spins opposed in none of the Eu1–Eu2 pairs at 3.63 Å, all of the Eu1–Eu3 pairs at 3.73 Å, none at 3.81 Å and none of the Eu3–Eu3 pairs at 3.86 Å", "energy_meV_per_magnetic_atom": 2.2}, {"order": "spins opposed in all of the Eu1–Eu2 pairs at 3.63 Å, all of the Eu1–Eu3 pairs at 3.73 Å, none at 3.81 Å and none of the Eu3–Eu3 pairs at 3.86 Å", "energy_meV_per_magnetic_atom": 2.7}]}, "ground_state": {"method": "r²SCAN", "program": "dft", "energy_above_hull_meV_per_atom": 0}, "notes_on_the_results": {"notes": ["By their coarse meshes of k-points, the list's energies can be several meV off.", "Its Eu has a moment of about 6 μB, which marks it as trivalent, or nearly so. The real trivalent ion has no moment in its ground state, since its orbital moment, which is left out here, cancels its spin. r²SCAN also puts its one empty majority-spin 4f level at or just above the Fermi level, which closes any real gap or makes it far too narrow.", "This is the lowest state found from 36 collinear starts. The list's distances and energies, per Eu, are from rougher runs with fewer k-points, on the structure relaxed from parallel spins. With the full k-points, and relaxed only where that promised a gain, the best other state lies 1.5 meV per Eu higher. The list leaves out further states, from +2.6 up."]}}